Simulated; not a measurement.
{"formula": "CH6BeCl3P", "space_group": "Pc", "property": "spin–orbit splittings at the band edges", "method": {"name": "r²SCAN with spin–orbit coupling", "program": "dft", "known_error": "In our tests on 11 semiconductors with no atom heavier than tellurium, r²SCAN's split-off energies were typically 5% under the measured ones (in Carrier and Wei, arXiv:cond-mat/0403409), while its gaps are usually too narrow, and its spin splittings have had only one test against measurement (Sakano et al., arXiv:1205.3005)."}, "notes": ["The bands, and so the gap, were made self-consistent with spin–orbit coupling, with no atom moved.", "Coordinates of k are in the reciprocal axes of the conventional cell.", "The remaining notes are on the crystal's structure and ground state.", "The gap in r²SCAN+rVV10 is typically 20 to 30% too narrow, by our tests."], "values": {"r²SCAN_gap_without_the_coupling_eV": 5.88, "r²SCAN_gap_with_the_coupling_eV": 5.88, "valence_top_at": "near k = (0.25, 0.5, −0.67)", "conduction_bottom_at": "Γ", "valence_spin_splitting_meV": 1, "conduction_spin_splitting_meV": 0, "conduction_spin_splitting_coefficient_α_eV_Å": "under 0.05"}, "structure": {"cell": {"a": 7.474, "b": 5.645, "c": 16.651, "beta": 110.14}, "sites": [["Be", "2a", 0, 0.1747, 0], ["Be", "2a", 0.2564, 0.3239, 0.6281], ["C", "2a", 0.4789, 0.0546, 0.338], ["C", "2a", 0.784, 0.3142, 0.2011], ["P", "2a", 0.4892, 0.1049, 0.4452], ["P", "2a", 0.8608, 0.4424, 0.7725], ["H", "2a", 0.0203, 0.4976, 0.3428], ["H", "2a", 0.3315, 0.0266, 0.2971], ["H", "2a", 0.3788, 0.3027, 0.4479], ["H", "2a", 0.4181, 0.0877, 0.977], ["H", "2a", 0.534, 0.2098, 0.3156], ["H", "2a", 0.5632, 0.1013, 0.8372], ["H", "2a", 0.6577, 0.3658, 0.1478], ["H", "2a", 0.6752, 0.1522, 0.4989], ["H", "2a", 0.7182, 0.3823, 0.8052], ["H", "2a", 0.7497, 0.167, 0.2355], ["H", "2a", 0.898, 0.2639, 0.1778], ["H", "2a", 0.9037, 0.2447, 0.7327], ["Cl", "2a", 0.0053, 0.0017, 0.3965], ["Cl", "2a", 0.0324, 0.076, 0.5965], ["Cl", "2a", 0.2243, 0.4147, 0.033], ["Cl", "2a", 0.2577, 0.4725, 0.7353], ["Cl", "2a", 0.4964, 0.1615, 0.6358], ["Cl", "2a", 0.7618, 0.3563, 0.9826]], "relaxed_in": "r²SCAN+rVV10", "starting_structure": "a calculated one from the Alexandria database"}, "ground_state": {"method": "r²SCAN+rVV10", "program": "dft", "energy_above_hull_meV_per_atom": 0, "magnetic_order": "none"}, "notes_on_the_results": {"notes": ["Without the coupling, neither edge is a threefold level that lies clear of the other bands, so no split-off energy is given.", "Spins at the valence edge: the band's two branches lie within 1 meV of each other. The edge is a valley away from the k-points at which time reversal makes them meet, so it has no linear coefficient. Of such points the band comes nearest to the edge at the zone-boundary point k = (0, 0.5, 0.5), 8.8 meV lower, near which its branches part by 2αk, with α of 0.05 eV Å roughly along [3 0 −1], under 0.05 along [3 0 2], and next to nothing at right angles to both.", "Spins at the conduction edge: the band's two branches lie within 1 meV of each other. Near Γ they have no splitting that is linear in k, or one with a coefficient under 0.05 eV Å. The fit gives about 0.009, which is too small to be resolved here.", "The remaining notes are on the crystal's structure and ground state.", "The crystal's relaxation began in space group P1 with 48 atoms in the primitive cell, and ended within 0.03 Å of the higher symmetry of space group Pc."]}, "run_times": {"this_property": ["r²SCAN single point, 2 runs (48 atoms): 19 s (18 k-points) and 38 s (60 k-points) on 16 vCPUs (Intel Xeon).", "r²SCAN single point with band energies, 3 runs (48 atoms, 18 k-points): from 23 s (bands at 15 k-points) to 53 s (bands at 61 k-points) on 16 vCPUs (Intel Xeon), summing to 1.8 min.", "r²SCAN+SOC single point with band energies (48 atoms, 18 k-points, with a search for the band edges over many further k-points): 4.5 min on 16 vCPUs (Intel Xeon).", "Together these used 1.9 vCPU-hours."]}}